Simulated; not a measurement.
{"formula": "Pb4Zr3TiO12", "space_group": "P1", "property": "spontaneous polarisation and its reversal", "method": {"name": "r²SCAN, by the Berry phase along a path from a relaxed non-polar structure, at 0 K", "program": "The DFT code, with our own scripts for that structure, the path, the branch and the barrier", "known_error": "In our tests on 22 ferroelectric phases, the polarisation at 0 K was typically 28% from the one measured at finite temperature and usually too high, by half or more in all five with barriers under 5 meV per atom. At worst it was 6.6 times the measured one in SrBi₂Ta₂O₉ and 3.5 times in Sn₂P₂S₆, or 1.9 and 2.3 times other published values, which we took up only after seeing those misses. No measurement tests the barrier or the field."}, "notes": ["The polarisation is the change from the reference, a non-polar structure halfway to the reversed crystal, on the one branch that the Berry phase follows over 7 points of a path from there to the crystal, which are interpolated and not relaxed. It is the charge that this route carries, and one that moves other atoms, or turns whole molecules, can give another size or the opposite sign.", "The components add as vectors along the cell's oblique axes, and so aren't projections.", "The reference was relaxed with its symmetry held, and is given with its own axes, origin and order of sites.", "The shifts of the crystal's sites run from the reference to the crystal, and are measured from the mean of the O atoms.", "The ideal field comes from the path's steepest slope of the energy against the polarisation, with the whole crystal turning over at once. Real crystals switch at far lower fields, by moving the walls between domains, if they don't break down first.", "Of four far references that were found, DFT was given only the nearest two.", "Where a cation has a lone pair, as Pb, Bi and Sn can, r²SCAN can greatly overstate the polar distortion, as it did in PbTiO₃ and Sn₂P₂S₆.", "The values leave out spin–orbit coupling.", "The remaining notes are on the crystal's structure and ground state.", "In a wide-gap oxide of Ti, V, Nb, Ta, Mo or W, the gap in r²SCAN is typically 0 to 15% below the measured edge of absorption, by our tests.", "With spin–orbit coupling a gap in r²SCAN is usually too narrow, so it needn't be nearer the real one than the gap without."], "caution": "Some of these results are doubtful; see the notes after them.", "structure": {"cell": {"a": 5.81, "b": 5.876, "c": 10.075, "alpha": 73.4, "beta": 90.15, "gamma": 60.12}, "sites": [["Pb", "1a", 0, 0, 0], ["Pb", "1a", 0.2376, 0.5019, 0.7444], ["Pb", "1a", 0.4798, 0.0087, 0.476], ["Pb", "1a", 0.7277, 0.5178, 0.2364], ["Zr", "1a", 0.1369, 0.6946, 0.3721], ["Zr", "1a", 0.6442, 0.6903, 0.8777], ["Zr", "1a", 0.892, 0.1885, 0.6255], ["Ti", "1a", 0.3901, 0.1994, 0.1219], ["O", "1a", 0.0122, 0.8871, 0.5159], ["O", "1a", 0.0321, 0.3847, 0.0228], ["O", "1a", 0.0361, 0.3901, 0.4848], ["O", "1a", 0.2971, 0.8864, 0.7402], ["O", "1a", 0.3059, 0.9024, 0.2602], ["O", "1a", 0.3111, 0.3876, 0.2541], ["O", "1a", 0.5038, 0.9061, 0.0148], ["O", "1a", 0.5144, 0.39, 0.5116], ["O", "1a", 0.5263, 0.3901, -0.0004], ["O", "1a", 0.7748, 0.9036, 0.2382], ["O", "1a", 0.8227, 0.8853, 0.7706], ["O", "1a", 0.82, 0.3858, 0.7708]], "relaxed_in": "r²SCAN", "starting_structure": "a calculated one from the Materials Project"}, "values": {"spontaneous_polarisation_μC_per_cm2": 73.7, "switching_barrier_upper_bound_meV_per_atom": 13.3, "polar_well_depth_upper_bound_meV_per_atom": 9.6, "ideal_switching_field_upper_bound_MV_per_cm": 6.9, "its_components_along_the_axes_μC_per_cm2": {"a": -39.0, "b": 89.7, "c": -23.4}, "quanta_between_branches_μC_per_cm2": {"a": 33.1, "b": 33.5, "c": 57.4}, "shifts_along_the_polarisation_Å": {"Pb1": 0.74, "Pb2": 0.75, "Pb3": 0.34, "Pb4": 0.4, "Zr1": 0.21, "Zr2": 0.28, "Zr3": 0.23, "Ti": 0.28, "O1": -0.04, "O2": -0.14, "O3": -0.05, "O4": -0.2, "O5": 0.15, "O6": 0.21, "O7": -0.16, "O8": 0.15, "O9": -0.1, "O10": 0.16, "O11": 0.03, "O12": 0.0}, "reference_band_gap_eV": 2.71, "reference_energy_above_the_crystal_meV_per_atom": 9.6, "reference_structure": {"space_group": "P-1", "cell": {"a": 5.764, "b": 5.802, "c": 10.026, "alpha": 73.53, "beta": 73.85, "gamma": 60.24}, "sites": [["Pb", "2i", 0.0855, 0.1581, 0.6227], ["Pb", "2i", 0.3451, 0.4154, 0.8603], ["Zr", "1a", 0, 0, 0], ["Zr", "2i", 0.2542, 0.2447, 0.2541], ["Ti", "1h", 0.5, 0.5, 0.5], ["O", "2i", 0.1068, 0.6586, 0.1572], ["O", "2i", 0.1197, 0.191, 0.0982], ["O", "2i", 0.1621, 0.6319, 0.6366], ["O", "2i", 0.3217, 0.3847, 0.4075], ["O", "2i", 0.3591, 0.8566, 0.3699], ["O", "2i", 0.3754, 0.8262, 0.8679]]}}, "ground_state": {"method": "r²SCAN", "program": "dft", "energy_above_hull_meV_per_atom": 35, "magnetic_order": "none"}, "notes_on_the_results": {"notes": ["The path has a hump, 52% of the way from the crystal to the reference. It may be far smaller or absent on a better path, and another route could be easier. Without the hump, the barrier would be the reference's own height.", "The path has a gap at every point that was calculated.", "The search went on to far references, which take a large shear, or a shift of over 1.2 Å for some atom or 0.56 Å as a root mean square, but any that DFT was given couldn't be relaxed, or changed too far as it relaxed."]}, "run_times": {"this_property": ["r²SCAN relaxation, 6 runs (20 atoms): from 15 s (32 k-points, 12 steps) to 48 s (324 k-points, 2 steps) on 16 vCPUs (AMD EPYC), summing to 3.4 min.", "r²SCAN single point, 2 runs (20 atoms): 14 s (120 k-points) and 16 s (168 k-points) on 16 vCPUs (AMD EPYC).", "r²SCAN single point with band energies, 2 runs (20 atoms, 32 k-points): 9 s (bands at 58 k-points) and 18 s (bands at 145 k-points) on 16 vCPUs (AMD EPYC).", "r²SCAN single point with Berry-phase polarisation, 7 runs (20 atoms, 75 k-points): 39 to 53 s each on 16 vCPUs (AMD EPYC), summing to 5.7 min.", "The learned potential PET-OMat, screening of polarisation-switching paths (20 atoms, 4 paths): 46 s on 4 vCPUs (AMD EPYC).", "Together these used 2.7 vCPU-hours."]}}